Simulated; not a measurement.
{"formula": "Sn3(P2O7)2", "space_group": "P-1", "property": "Bader charges", "method": {"name": "r²SCAN+rVV10, with Bader's analysis of the density", "program": "our DFT code", "known_error": "In our tests on over 100 crystals, our DFT code's and VASP's mean charges of an element differed by 0.01 e in the median, and by about 0.3 e at most, in perchlorates, where our DFT code's match a calculation with all the electrons."}, "notes": ["Sites are numbered by element in the order of the structure's list, and are given only where an element's atoms differ by 0.05 e or more.", "A Bader charge is not an oxidation state: in a salt it's usually smaller, and in an alloy it also counts how the atoms share the space.", "Our own script averages the atoms' charges, and gives any maximum of the density on a bond between two like atoms of a non-metal or metalloid to those atoms.", "The values leave out spin–orbit coupling.", "The remaining notes are on the crystal's structure and ground state.", "The gap in r²SCAN+rVV10 is typically 20 to 30% too narrow, by our tests."], "caution": "The crystal's structure or ground state is in some doubt; see the notes after the results.", "structure": {"cell": {"a": 5.483, "b": 6.984, "c": 9.006, "alpha": 90.8, "beta": 83.35, "gamma": 68.28}, "sites": [["Sn", "1a", 0, 0, 0], ["Sn", "2i", 0.1545, 0.6077, 0.3292], ["P", "2i", 0.2354, 0.6446, 0.7178], ["P", "2i", 0.3462, 0.3079, 0.9602], ["O", "2i", -0.0742, 0.4198, 0.386], ["O", "2i", 0.0681, 0.852, 0.7987], ["O", "2i", 0.1938, 0.1801, 0.9073], ["O", "2i", 0.3218, 0.4731, 0.8357], ["O", "2i", 0.2343, 0.4181, 0.1101], ["O", "2i", 0.3558, 0.8135, 0.0604], ["O", "2i", 0.4908, 0.6437, 0.6332]], "relaxed_in": "r²SCAN+rVV10", "starting_structure": "a calculated one from the Materials Project"}, "values": {"mean_charges_e": {"Sn": 1.97, "P": 3.9, "O": -1.54}, "charges_of_unlike_sites_e": {"Sn1": 2.79, "Sn2": 1.55, "O1": -1.52, "O2": -1.5, "O3": -1.51, "O4": -1.64, "O5": -1.55, "O6": -1.53, "O7": -1.51}, "mean_basin_volumes_Å3": {"Sn": 19.4, "P": 2.8, "O": 15.2}}, "ground_state": {"method": "r²SCAN+rVV10", "program": "our DFT code", "energy_above_hull_meV_per_atom": 47, "magnetic_order": "none"}, "notes_on_the_results": {"notes": ["The basins leave out 11% of the cell, where the density is under 0.001 electrons per bohr³.", "The remaining notes are on the crystal's structure and ground state.", "The crystal's relaxation moved far from the starting structure.", "The crystal's strongest bonds, judged by their lengths, formed layers before its relaxation, and now form a three-dimensional network.", "Another structure of this formula, one from the Materials Project in space group P2_1/c, lies 15 meV per atom below the crystal."]}, "run_times": {"this_property": ["Our DFT code, r²SCAN+rVV10 single point with Bader charges (21 atoms, 140 k-points): 50 s on 16 vCPUs (Intel Xeon)."]}}